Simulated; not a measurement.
{"material": "amorphous SiO₂/largely crystalline HfO₂ with an oxide layer of 75% Ti and 25% Te", "family": "dipole layers between amorphous silica and largely crystalline hafnia", "design": {"dopant": "Ti", "codopant": "Te", "share": 25}, "added_cations_1e14_per_cm2": {"Te": 1.81, "Ti": 5.44}, "method": "Learned potentials made this structure. NEP89 quenched the two films, and PET-MAD relaxed them, and then, with every mass set to 25 u, melted the middle of the stack at 5000 K, held it at 3200 K for 4.5 ps, cooled it to 1400 K in 9 ps and then to 100 K, and relaxed it. r²SCAN at 500 eV (PAW, Γ point, dipole correction) then relaxed it for up to 12 steps, towards 0.12 eV/Å. Atoms tagged 0 stayed where the potentials put them, and those tagged 2 moved as one body. The undoped stacks' and crystalline oxides' values were calculated beforehand in the DFT code, with the same PAW files. A threshold shift is the vacuum step of a blank, which is the same stack with a layer of HfO₂, less this stack's.", "check_against_measurements": "This method missed its check: for six elements, differences between mean shifts were 0.32 V off, where 0.25 was allowed and predicting no change gives 0.44. That supports a large change's direction, and not its size. The other quantities are unchecked. No measured shift was compared for Te. Measured with Ti alone, in other stacks: about +0.25 V for 1 nm of its oxide (Maeng et al., Applied Physics Letters 96, 082905, 2010).", "limits": "There is no silicon channel, gate metal or fixed charge, and the layer was put at the interface by hand. The potentials have no explicit long-range electrostatics. PET-MAD's energies favour large dipoles more than r²SCAN's do, so it probably exaggerates differences between layers. The slab's free faces can set its gap. The melt's height is fixed by an assumed volume for each oxide, which the added thickness mostly repeats.", "note": "This is one small glass. Its step scatters from glass to glass by 0.6 to 1.2 V, depending on the layer, so only the mean of many is a prediction. A state's shares are as the DFT code divides it among the atoms, and another division would give other shares.", "zero_of_the_shifts": "The blank only adds HfO₂ to HfO₂, which should shift nothing, yet its vacuum step lies 0.26 ± 0.05 V from that of the stack with no layer, for an unknown cause. So the zero of these shifts is unsure by about that much, and those from the blank were mostly more negative than the measured ones.", "threshold_shift_of_all_cells_V": {"mean": -0.373, "standard_error": 0.063, "cells": 126, "mean_from_the_stack_with_no_layer": -0.104}, "r2SCAN": {"vacuum_step_hafnia_less_silica_eV": -1.883, "slab_gap_eV": 2.853, "highest_filled_state_shares": {"O": 0.79, "Si": 0.01, "Hf": 0.03, "Te": 0.16, "Ti": 0.01}, "lowest_empty_state_shares": {"O": 0.19, "Si": 0.0, "Hf": 0.04, "Te": 0.0, "Ti": 0.77}, "threshold_shift_V": 0.856, "largest_force_left_eV_per_angstrom": 0.117, "dopants": {"Te": {"effective_coordination_number": 3.61, "oxygen_bond_angstrom": 1.957, "share_of_its_oxygens_on_Si": 0.12, "share_of_its_oxygens_on_Hf": 1.0}, "Ti": {"effective_coordination_number": 4.17, "oxygen_bond_angstrom": 1.844, "share_of_its_oxygens_on_Si": 0.22, "share_of_its_oxygens_on_Hf": 0.74}}, "Si_O_Si_bridges": 43, "oxygens_on_one_Si": 10, "O_O_bonds": 0}, "structure_from_the_learned_potentials": {"cell_angstrom": [10.5, 10.5, 29.0], "elements": "O Si O Si O O O O O O Si O Si O O O O Si O Si O O O Si O O Si O O O O Si Si Si O O Si O Si O O O O O O O Si Si Si O Si O Si Si O Si O O O O Si O Si Si O O O O O O Si O O Hf O O O O O O O Hf O O Hf O O Hf Hf Hf Hf O O O O O Hf O O O O O Hf O Hf Hf Hf O Hf O Hf Hf O O O Hf O Hf Hf O O O O Hf O O O O O O Hf O O Hf O O Hf O O Hf Hf O O O O O O O Te O O Te O Ti Ti O Ti Ti O O O O Ti O Ti O O O", "tags": "100011000101101101011011100110011111000111001110001001111000010000000100112112122211122211122211212112212121122112112112212212222112221121122211111111111111111111111111", "positions_angstrom": [[1.238, 3.026, 10.43], [8.499, 0.38, 6.475], [6.005, 5.307, 8.067], [9.253, 5.872, 7.01], [3.766, 0.792, 14.238], [7.083, 3.761, 9.903], [2.183, 1.842, 8.255], [8.112, 10.235, 7.918], [0.698, 2.908, 6.335], [6.096, 9.34, 9.845], [9.8, 2.844, 7.182], [9.942, 6.129, 10.686], [0.992, 1.832, 9.346], [5.594, 0.103, 7.448], [10.374, 2.128, 12.528], [10.384, 9.053, 14.147], [1.512, 9.627, 7.924], [5.486, 0.182, 10.721], [10.091, 1.973, 8.519], [9.194, 7.334, 9.881], [4.52, 4.158, 10.014], [7.318, 10.379, 5.463], [6.319, 1.134, 9.674], [4.774, 4.739, 11.558], [9.51, 10.322, 11.85], [7.854, 5.862, 6.177], [1.434, 7.113, 6.16], [1.696, 9.354, 11.837], [2.846, 8.28, 9.845], [1.994, 0.681, 5.895], [9.397, 4.352, 7.548], [0.227, 7.495, 14.387], [0.296, 9.76, 11.02], [0.97, 3.142, 12.008], [9.684, 6.646, 13.401], [7.843, 1.569, 17.774], [5.011, 2.874, 6.26], [5.503, 6.865, 5.959], [4.252, 7.87, 5.967], [7.936, 2.069, 11.858], [5.646, 6.103, 11.367], [0.88, 0.484, 10.162], [9.069, 6.907, 8.273], [4.816, 9.271, 5.251], [10.229, 8.599, 10.048], [5.864, 3.655, 12.217], [7.34, 3.535, 11.503], [2.5, 8.381, 8.316], [2.096, 2.129, 6.651], [8.59, 2.023, 6.452], [3.185, 9.195, 11.132], [5.71, 4.23, 5.679], [5.738, 3.947, 8.943], [9.707, 5.571, 12.176], [8.399, 4.612, 12.146], [9.072, 1.198, 12.61], [0.581, 4.674, 12.427], [1.685, 7.072, 7.78], [0.053, 6.23, 6.042], [9.991, 10.393, 6.169], [1.025, 9.971, 6.394], [7.835, 7.616, 10.712], [6.66, 10.376, 8.63], [6.28, 5.552, 6.466], [3.852, 8.416, 7.434], [5.303, 1.534, 5.378], [3.381, 3.003, 6.226], [5.571, 2.79, 7.804], [1.128, 8.597, 5.566], [8.106, 6.537, 15.657], [5.718, 0.02, 5.825], [2.946, 6.941, 5.475], [8.165, 9.65, 16.196], [10.061, 0.769, 19.335], [6.476, 9.01, 21.929], [1.073, 7.451, 19.234], [1.171, 10.366, 20.132], [6.474, 3.763, 21.93], [2.177, 2.884, 13.055], [8.227, 3.437, 23.741], [8.226, 8.688, 23.742], [4.724, 4.877, 22.224], [5.973, 0.341, 12.23], [6.61, 2.94, 19.47], [9.802, 6.522, 19.693], [9.975, 9.011, 21.925], [1.233, 0.994, 23.688], [8.225, 10.126, 22.215], [8.154, 3.736, 18.282], [3.049, 0.718, 19.59], [2.271, 4.921, 14.136], [9.978, 1.036, 21.734], [4.727, 0.994, 23.688], [2.972, 3.764, 21.931], [0.166, 7.405, 16.066], [6.333, 4.958, 18.064], [4.726, 10.125, 22.216], [2.931, 9.865, 18.14], [1.223, 3.435, 23.749], [8.564, 3.872, 16.356], [4.728, 7.485, 19.683], [6.475, 6.287, 21.739], [2.975, 7.541, 23.32], [8.266, 0.113, 20.008], [2.974, 2.288, 23.316], [2.994, 6.315, 19.501], [9.976, 2.29, 23.316], [2.849, 3.417, 15.472], [1.415, 8.542, 17.467], [1.221, 8.688, 23.743], [1.225, 4.875, 22.223], [6.925, 8.079, 15.55], [4.402, 2.083, 18.924], [2.978, 1.041, 21.728], [5.803, 10.483, 17.684], [9.943, 10.402, 15.453], [4.721, 3.435, 23.744], [6.616, 6.572, 19.47], [4.698, 8.666, 17.994], [9.978, 3.76, 21.93], [8.218, 0.998, 23.686], [1.162, 4.928, 19.965], [1.231, 6.247, 23.692], [1.224, 10.127, 22.215], [8.201, 5.082, 20.047], [2.98, 6.291, 21.736], [2.974, 9.015, 21.934], [9.975, 6.286, 21.739], [8.227, 6.246, 23.694], [4.416, 8.491, 11.901], [6.46, 0.952, 19.46], [6.473, 1.037, 21.73], [4.726, 8.684, 23.742], [6.476, 7.538, 23.32], [9.867, 2.804, 18.991], [4.897, 8.138, 16.002], [9.976, 7.543, 23.318], [6.507, 7.74, 17.788], [3.128, 4.539, 18.381], [6.473, 2.289, 23.314], [8.227, 4.876, 22.221], [4.725, 6.244, 23.698], [0.931, 1.213, 15.394], [4.764, 5.028, 20.149], [2.318, 8.895, 15.706], [3.091, 7.317, 17.783], [8.751, 0.899, 14.169], [3.503, 5.006, 12.469], [1.198, 3.784, 18.35], [1.693, 2.117, 19.032], [3.556, 6.094, 15.162], [3.499, 7.899, 14.593], [4.828, 10.246, 20.082], [5.54, 0.884, 13.97], [6.933, 0.667, 16.382], [6.219, 1.964, 15.316], [2.4, 1.925, 14.658], [5.004, 3.848, 18.8], [9.663, 5.435, 17.988], [0.481, 4.92, 15.165], [8.282, 7.671, 19.731], [0.023, 10.15, 17.621], [9.471, 5.404, 16.073], [6.136, 10.024, 14.908], [6.234, 7.735, 11.749], [6.626, 7.762, 13.501], [1.674, 7.024, 13.801], [3.851, 0.141, 10.654]]}, "structure_after_r2SCAN": {"cell_angstrom": [10.5, 10.5, 29.0], "elements": "O Si O Si O O O O O O Si O Si O O O O Si O Si O O O Si O O Si O O O O Si Si Si O O Si O Si O O O O O O O Si Si Si O Si O Si Si O Si O O O O Si O Si Si O O O O O O Si O O Hf O O O O O O O Hf O O Hf O O Hf Hf Hf Hf O O O O O Hf O O O O O Hf O Hf Hf Hf O Hf O Hf Hf O O O Hf O Hf Hf O O O O Hf O O O O O O Hf O O Hf O O Hf O O Hf Hf O O O O O O O Te O O Te O Ti Ti O Ti Ti O O O O Ti O Ti O O O", "tags": "100011000101101101011011100110011111000111001110001001111000010000000100112112122211122211122211212112212121122112112112212212222112221121122211111111111111111111111111", "positions_angstrom": [[1.22, 2.907, 10.421], [8.499, 0.38, 6.475], [6.005, 5.307, 8.067], [9.253, 5.872, 7.01], [3.74, 0.371, 14.147], [7.095, 3.702, 9.88], [2.183, 1.842, 8.255], [8.112, 10.235, 7.918], [0.698, 2.908, 6.335], [6.107, 9.288, 9.794], [9.8, 2.844, 7.182], [9.982, 6.008, 10.624], [0.983, 1.751, 9.319], [5.594, 0.103, 7.448], [10.386, 1.981, 12.609], [10.606, 8.785, 14.041], [1.512, 9.627, 7.924], [5.502, 0.103, 10.698], [10.091, 1.973, 8.519], [9.246, 7.254, 9.876], [4.498, 4.046, 9.979], [7.318, 10.379, 5.463], [6.32, 1.104, 9.691], [4.809, 4.633, 11.491], [9.526, 10.207, 11.861], [7.854, 5.862, 6.177], [1.434, 7.113, 6.16], [1.737, 9.333, 11.849], [2.847, 8.265, 9.842], [1.994, 0.681, 5.895], [9.397, 4.352, 7.548], [0.389, 7.212, 14.283], [0.325, 9.681, 11.027], [0.982, 2.945, 11.993], [9.775, 6.424, 13.347], [8.203, 0.972, 17.484], [5.011, 2.874, 6.26], [5.503, 6.865, 5.959], [4.252, 7.87, 5.967], [7.959, 1.956, 11.874], [5.606, 6.021, 11.19], [0.852, 0.397, 10.127], [9.069, 6.907, 8.273], [4.816, 9.271, 5.251], [10.292, 8.493, 10.078], [5.914, 3.606, 12.18], [7.376, 3.422, 11.468], [2.5, 8.381, 8.316], [2.096, 2.129, 6.651], [8.59, 2.023, 6.452], [3.214, 9.163, 11.129], [5.71, 4.23, 5.679], [5.738, 3.947, 8.943], [9.788, 5.392, 12.093], [8.464, 4.469, 12.089], [9.066, 1.062, 12.645], [0.64, 4.487, 12.357], [1.685, 7.072, 7.78], [0.053, 6.23, 6.042], [9.991, 10.393, 6.169], [1.025, 9.971, 6.394], [7.881, 7.541, 10.681], [6.66, 10.376, 8.63], [6.28, 5.552, 6.466], [3.852, 8.416, 7.434], [5.303, 1.534, 5.378], [3.381, 3.003, 6.226], [5.571, 2.79, 7.804], [1.128, 8.597, 5.566], [8.148, 6.04, 15.442], [5.718, 0.02, 5.825], [2.946, 6.941, 5.475], [8.327, 9.129, 15.941], [10.227, 0.221, 19.072], [6.668, 8.317, 21.595], [1.244, 6.83, 18.986], [1.353, 9.742, 19.801], [6.666, 3.07, 21.596], [2.251, 2.626, 12.948], [8.419, 2.744, 23.407], [8.418, 7.995, 23.408], [4.916, 4.184, 21.89], [6.049, 0.23, 12.187], [6.82, 2.33, 19.077], [9.978, 5.884, 19.379], [10.167, 8.318, 21.591], [1.425, 0.302, 23.355], [8.417, 9.433, 21.882], [8.353, 3.132, 17.939], [3.225, 0.16, 19.286], [2.4, 4.592, 14.061], [10.17, 0.343, 21.4], [4.919, 0.302, 23.354], [3.164, 3.071, 21.597], [0.273, 7.002, 15.926], [6.532, 4.38, 17.746], [4.919, 9.432, 21.882], [3.133, 9.365, 17.829], [1.415, 2.742, 23.415], [8.667, 3.33, 15.996], [4.917, 6.837, 19.474], [6.668, 5.594, 21.405], [3.167, 6.848, 22.986], [8.453, -0.519, 19.706], [3.167, 1.595, 22.982], [3.178, 5.7, 19.2], [10.168, 1.597, 22.983], [3.008, 3.018, 15.352], [1.58, 8.037, 17.287], [1.413, 7.995, 23.409], [1.417, 4.182, 21.889], [7.054, 7.631, 15.399], [4.615, 1.496, 18.698], [3.17, 0.348, 21.394], [6.066, 9.952, 17.424], [10.067, 10.068, 15.358], [4.913, 2.742, 23.41], [6.786, 5.929, 19.179], [4.884, 8.158, 17.876], [10.17, 3.067, 21.596], [8.41, 0.305, 23.352], [1.353, 4.289, 19.629], [1.424, 5.554, 23.358], [1.416, 9.434, 21.881], [8.396, 4.423, 19.736], [3.172, 5.598, 21.402], [3.166, 8.322, 21.6], [10.167, 5.594, 21.405], [8.419, 5.554, 23.36], [4.469, 8.458, 11.854], [6.673, 0.354, 19.168], [6.666, 0.344, 21.396], [4.919, 7.991, 23.408], [6.668, 6.846, 22.987], [10.092, 2.263, 18.69], [5.025, 7.805, 15.832], [10.168, 6.85, 22.984], [6.651, 7.191, 17.567], [3.316, 3.962, 18.043], [6.665, 1.596, 22.98], [8.419, 4.184, 21.887], [4.918, 5.551, 23.364], [0.984, 0.969, 15.375], [4.964, 4.364, 19.817], [2.44, 8.432, 15.524], [3.281, 6.831, 17.588], [8.769, 0.655, 14.196], [3.543, 4.847, 12.4], [1.378, 3.186, 17.996], [1.888, 1.545, 18.717], [3.672, 5.725, 15.106], [3.662, 7.494, 14.445], [5.014, 9.586, 19.731], [5.512, 0.546, 13.928], [7.134, 0.214, 16.106], [6.217, 1.573, 15.285], [2.434, 1.586, 14.528], [5.177, 3.252, 18.414], [9.808, 4.826, 17.663], [0.61, 4.463, 15.011], [8.46, 7.019, 19.459], [0.187, 9.648, 17.38], [9.523, 4.894, 15.775], [6.263, 9.66, 14.704], [6.259, 7.608, 11.64], [6.659, 7.438, 13.362], [1.794, 6.663, 13.681], [3.869, 0.112, 10.658]]}, "run_times": ["melt and quench of 2 cells with the learned potential PET-MAD, 64 runs (168 atoms): 2,744 to 5,994 s each on 4 vCPUs (AMD EPYC, Intel Xeon).", "r²SCAN relaxation, 128 runs (168 atoms): 97 to 1,153 s each on 16 vCPUs (AMD EPYC, Intel Xeon).", "HSE06 single point, 4 runs (168 atoms): 422 to 689 s each on 16 vCPUs (AMD EPYC, Intel Xeon)."]}